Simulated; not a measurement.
{"formula": "CdBeS2", "space_group": "I-42d", "property": "point defect", "of": {"defect": "F on S's site"}, "method": {"name": "r²SCAN supercell at one k-point, searched from several starting structures in PBEsol, corrected for its size, and set against HSE06's band edges", "program": "VASP 6.6.1, with our DFT code for the band edges and the permittivity, and pydefect 0.10.1 for the correction"}, "notes": ["Charges from +1 to −3 were calculated, in a supercell of 48 atoms whose images lie 10.0 Å apart. There, at one mean-value k-point, away from Γ, VASP relaxed 19 defect structures with PBEsol, and then, with r²SCAN, the best at each charge that the defect held. A relaxation stops, often at its first step in the second functional, once it is predicted to gain under 4 meV more in the first or 8 meV in the second, and that gain is counted. One that runs out of steps may have up to 50 meV left. The size correction (after Kumagai and Oba) uses a static permittivity of 8.9 to 9.0 by axis.", "The remaining notes are on the crystal's structure and ground state.", "The gap in r²SCAN is typically 20 to 30% too narrow, by our tests."], "caution": "Some of these results are doubtful; see the notes after them.", "structure": {"cell": {"a": 5.47, "c": 10.183}, "sites": [["Cd", "4a", 0, 0, 0], ["Be", "4b", 0, 0, 0.5], ["S", "8d", 0.3137, 0.25, 0.125]], "relaxed_in": "r²SCAN", "starting_structure": "a calculated one from the Alexandria database"}, "values": {"host_band_gap_eV": 3.52, "stable_charges": [1, -1], "further_charges_may_be_stable": true, "transition_levels": [{"charges": "+1/-1", "above_valence_band_eV": 2.25, "below_conduction_band_eV": 1.27}], "formation_energy_with_fermi_level_at_valence_band_top_eV": {"+1": -0.18, "0": 2.11, "-1": 4.33, "-2": 8.78}, "formation_energy_with_fermi_level_in_mid_gap_eV": 1.58, "growth_for_these_energies": {"favours_the_defect": "most", "chemical_potentials_from_elements_at_0_K_eV": {"F": -4.84, "S": -1.62}, "in_equilibrium_with": ["the phases into which the crystal would decompose, in its place", "elemental Cd", "solid BeS from the Materials Project", "solid CdS from the Materials Project", "solid BeF₂ from the Materials Project"]}, "capture_of_a_carrier": {"charge_before": -1, "captures": "hole", "zero_phonon_line_eV": 2.22, "relaxation_energy_eV": 0.54, "mean_phonon_energy_meV": 32, "huang_rhys_factor": 16.8, "classical_barrier_to_nonradiative_capture_eV": 1.31, "emission_peak_if_radiative_eV": 1.68, "emission_width_at_300_K_eV": 0.42}}, "ground_state": {"method": "r²SCAN", "program": "our DFT code", "energy_above_hull_meV_per_atom": 36, "magnetic_order": "none"}, "notes_on_the_results": {"notes": ["Aligned by the mean electrostatic potential, HSE06's valence-band top lies 0.42 eV below r²SCAN's, and its conduction-band bottom 0.12 eV above r²SCAN's, whose gap is 2.98 eV with the supercell's settings. Unless it is said below, a deep level stays put while those edges move, so its depth changes by that edge's shift.", "The level (+1/−1) takes more than one electron at once, but there the charge 0 lies 0.03 eV higher, so near that a negative U isn't shown.", "At a charge of +1, it has 2 Be at 1.67 Å, where S had 2 Be at 2.13 Å and 2 Cd at 2.54 Å (of which 2 Cd are now 3.38 to 3.42 Å away), and lies 0.6 Å off the site. At a charge of −1, it has 2 Be at 1.64 Å, where S had 2 Be at 2.13 Å and 2 Cd at 2.54 Å (of which 2 Cd are now 2.98 to 3.04 Å away), and lies 1.0 Å off the site.", "These energies put the crystal 36 meV per atom above its competing phases of other formulas, so it is taken as level with them, which narrows the chemical potentials' range or fixes them.", "At a charge of −1 the defect can capture a hole from the valence-band top, which frees 2.22 eV. The atoms then move, by 4.2 amu^½ Å in mass-weighted distance, and give 0.54 eV to phonons, so the emission peaks at 1.68 eV. Of that relaxation, 0.14 eV is the correction for the cell's size, mostly for the ions' polarisation beyond it. The motion and its forces are only those within the cell. By the forces that set off that motion, the phonons' mean energy is 32 meV, and so the Huang–Rhys factor is 17. That makes the band 0.31 eV wide at half its height in the cold, and 0.42 eV at 300 K. The two states' parabolas cross 1.3 eV up, which is the classical barrier to capture without light. Any error in HSE06's gap passes into these energies. This capture is at the level (0/−1), 2.22 eV above the valence-band top and 1.31 eV below the conduction-band bottom. That isn't among the levels above, since the state at a charge of 0 misses being stable by 0.03 eV where it comes nearest. In that state, with one unpaired electron and 67% of the atoms' spin on two Cd and two S, it has 2 Be at 1.67 Å, where S had 2 Be at 2.13 Å and 2 Cd at 2.54 Å (of which 2 Cd are now 3.01 to 3.04 Å away), and lies 0.8 Å off the site. Stiff modes rule the phonons' mean energy, so the Huang–Rhys factor is a lower bound. In our tests in GaN, this method's emission peaks were 0.15 to 0.9 eV too low.", "At a charge of −3 at least one starting structure didn't settle, or rearranged the whole cell, and is left out.", "With the Fermi level at the valence-band top, the formation energy is 13.00 eV at a charge of −3. By these runs that charge is never stable, and in a larger cell the defect may not keep it.", "F₂ is taken as no richer than at 1000 K and 1 bar, and all else is at 0 K. With the Fermi level less than 0.18 eV above the valence-band top its energy is below zero, so it would form until it had pushed the Fermi level back.", "Only the nearest neighbours are listed, so longer bonds may be left out. HSE06 often makes so wide a gap too narrow, by a few tenths of an eV or, in the widest, by over 2 eV, so levels may lie further from one edge or both than is given, and one just inside the true gap may be missed. The edges' error also passes into the formation energies of charged states, and of those with a shallow or localised carrier."], "on_the_method": {"known_error": "Twenty donors' levels were 0.15 eV from measured ones on average, but the seven deeper than 0.1 eV were 0.4 off and the worst 1.4; formation energies were 0.5 eV off for Schottky and Frenkel pairs, nearly all in halides, and a like calculation of neutral oxygen vacancies was 0.8 eV off."}}, "run_times": {"this_property": ["Our DFT code, r²SCAN single point (8 atoms, 75 k-points): 7 s on 4 vCPUs (Intel Xeon).", "Our DFT code, HSE06 single point (8 atoms, 75 k-points): 28 s on 16 vCPUs (Intel Xeon).", "Our DFT code, r²SCAN single point with band energies (8 atoms, 147 k-points, bands at 4 k-points): 8 s on 4 vCPUs (Intel Xeon).", "Our DFT code, r²SCAN DFPT Γ-point phonons, permittivity and Born charges with their ground state (8 atoms, 5×5×5 k-mesh, further k-points of its own for the field's response): 19 s on 16 vCPUs (AMD EPYC).", "pydefect, finite-size charge corrections, 21 runs: 2 to 4 s each on 4 vCPUs (Intel Xeon), summing to 50 s.", "Its runs, timed or not, include those on the perfect crystal, and any on an element, but not those behind its hull of competing phases."]}}